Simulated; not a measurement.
{"formula": "Ba5SrZn4", "space_group": "P4/mmm", "property": "plasma frequency and Fermi velocity", "method": {"name": "r²SCAN", "program": "The DFT code and BoltzTraP2 26.3.1", "known_error": "In our tests on 28 metals, its plasma frequencies missed the measured ones by 13% in the median and were mostly too high, most of all in the magnets Fe and FeSn, at 1.7 and 2.6 times the measured."}, "notes": ["BoltzTraP2 interpolated the bands from 387 irreducible k-points. The sums over the Fermi surface are at 300 K, without spin–orbit coupling. The plasma frequency is Drude's, unscreened. All electrons are taken to have one mean free path λ, which isn't calculated. Correlations that make electrons heavier are left out."], "values": {"plasma_frequency_eV": 2.98, "rms_fermi_velocity_1e5_m_per_s": 4.0, "resistivity_times_mean_free_path_1e-16_ohm_m2": 24.0, "lowest_plasma_frequency_eV": 1.8, "highest_plasma_frequency_eV": 3.42, "resistivity_times_mean_free_path_along_best_axis_1e-16_ohm_m2": 18.0, "resistivity_times_mean_free_path_along_worst_axis_1e-16_ohm_m2": 72.3}, "structure": {"cell": {"a": 4.107, "c": 23.107}, "sites": [["Ba", "1a", 0, 0, 0], ["Ba", "2g", 0, 0, 0.1767], ["Ba", "2g", 0, 0, 0.3487], ["Sr", "1d", 0.5, 0.5, 0.5], ["Zn", "2h", 0.5, 0.5, 0.0874], ["Zn", "2h", 0.5, 0.5, 0.2665]], "relaxed_in": "r²SCAN", "starting_structure": "a calculated one from the Alexandria database"}, "ground_state": {"method": "r²SCAN", "program": "dft", "energy_above_hull_meV_per_atom": 36, "magnetic_order": "none"}, "notes_on_the_results": {"notes": ["The plasma frequency is 3.42 eV in the ab plane and 1.80 along c, with a root mean square of 2.98. On their own k-mesh, these sums have 0.83 states per eV and atom at the Fermi level.", "The resistivity times λ is 18.0 × 10⁻¹⁶ Ω m² in the ab plane and 72.3 along c, with a harmonic mean of 24.0."]}, "run_times": {"this_property": ["r²SCAN single point with band energies (10 atoms, 128 k-points, bands at 36 k-points): 25 s on 4 vCPUs (AMD EPYC).", "r²SCAN single point with band energies, 6 runs (10 atoms, 128 k-points): from 14 s (bands at 70 k-points) to 25 s (bands at 320 k-points) on 16 vCPUs (AMD EPYC), summing to 2.0 min.", "BoltzTraP2, band interpolation and Boltzmann transport, 4 runs (10 atoms, 10 bands): from 3 s (70 irreducible k-points) to 5 s (387 irreducible k-points) on 4 vCPUs (Intel Xeon), summing to 15 s.", "Together these used 35 vCPU-minutes."]}}